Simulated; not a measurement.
{"formula": "Y6Ge3SeS2", "space_group": "C2/m", "property": "optical response and colour of a metal", "method": {"name": "r²SCAN", "program": "dft", "known_error": "In our tests on 21 metals, its reflectance near 633 nm missed the measured one by 4 percentage points in the median, but by 19 to 28 in copper, TiN and AuAl₂, and in an earlier test by 38 in VN."}, "notes": ["The spectrum is that of independent particles, without local fields or spin–orbit coupling. The free electrons' damping isn't calculated, but taken as 0.1 eV. The transitions between bands are smeared by 0.1 eV, and their lifetimes, which would smooth peaks and dips, are left out.", "A reflectance is a flat surface's at normal incidence, and the colour is that of its mirror reflection in daylight. They and ε are means over polarisations. The film is free-standing and has that mean ε, and the sunlight is AM1.5G. The sphere is far smaller than the wavelength, and a value for a range is a mean over photon energy.", "The lowest plasmon is taken as the first energy at which ε₁ rises through zero with an ε₂ under 2, or under 5 if that zero is sharp. The strongest peak of energy loss can lie far higher. Over 8 eV ε₁ often grazes zero, so the plasmon can be many eV wide, and another zero could have counted. Its energy hasn't been tested against measurement."], "values": {"unscreened_plasma_energy_of_free_electrons_eV": 2.22, "least_unscreened_plasma_energy_over_polarisations_eV": 1.98, "polarisation_of_plasmon_and_onset": "in the direction in which the crystal conducts best", "lowest_plasmon_eV": 15.91, "interband_onset_eV": null, "reflectance_percent": {"450 nm": 33, "550 nm": 33, "633 nm": 37, "650 nm": 38}, "permittivity_at_633_nm": {"ε1": 4.6, "ε2": 9.9}, "interband_ε2": {"0.5 eV": 16, "0.75 eV": 13, "1 eV": 13, "1.25 eV": 13, "1.5 eV": 12, "2 eV": 9.5, "3 eV": 8.1, "5 eV": 7.3}, "colour_CIELAB": {"L*": 65, "a*": 2, "b*": 1, "C*": 2}, "sunlight_absorbed_by_an_opaque_piece_percent": 61, "daylight_through_a_10_nm_film_percent": 44, "width_of_hyperbolic_range_eV": 0.0, "absorption_of_a_small_sphere_in_water_um2_per_um3": {"400 to 700 nm": 16, "700 to 1350 nm": 6.9}, "mean_interband_ε2_from_800_to_2500_nm": 13}, "structure": {"cell": {"a": 17.829, "b": 4.079, "c": 8.185, "beta": 103.49}, "sites": [["Y", "4i", 0.1659, 0, 0.0858], ["Y", "4i", 0.1703, 0, 0.5819], ["Y", "4i", 0.5005, 0, 0.2414], ["Ge", "2a", 0, 0, 0], ["Ge", "4i", 0.334, 0, 0.6677], ["Se", "2c", 0, 0, 0.5], ["S", "4i", 0.3327, 0, 0.1659]], "relaxed_in": "r²SCAN", "starting_structure": "a calculated one from the Alexandria database"}, "ground_state": {"method": "r²SCAN", "program": "dft", "energy_above_hull_meV_per_atom": 34, "magnetic_order": "none"}, "notes_on_the_results": {"notes": ["The free electrons' plasma energy is 2.22 eV (2.4 at 47° from a, 2.3 along b and 2.0 at 33° from c). The plasmon is given for light polarised in the direction in which the crystal conducts best. That polarisation's ε₁ first rises through zero at 0.58 eV, but with an ε₂ of 22 that is too damped to count as a plasmon. The lowest zero that is sharp, or has little loss, is the plasmon at 15.91 eV.", "Up to 8 eV, the mean ε₂ of the transitions between bands has a local peak of 16 at 0.5 eV. For light polarised in the direction in which the crystal conducts best, the ε₂ of the transitions between bands is already over 1 at 0.3 eV, the lowest energy that is looked at, so no onset is given. A clear window, in which it stays under 1 just above the plasmon, is looked for only where the plasmon lies under 5 eV.", "The absorption of a small sphere of it in water has no strong, clear peak between 0.5 and 5 eV, but rises to 45 μm² per μm³ by 5 eV. The sphere's plasmon needs ε₁ near −3.5 and a small ε₂.", "From 6.18 eV to 7.29 eV, ε₁ is negative for one polarisation and positive for another, and that is the widest of several such stretches. But to count as hyperbolic it has to be larger in size than ε₂ in both, and no such range is 0.05 eV wide. Within that stretch it comes nearest at 6.80 eV, where ε is −1.2 + 7.1i along b and 1.2 + 6.8i at 35° from c."]}, "run_times": {"this_property": ["r²SCAN single point with independent-particle optics (12 atoms, 240 k-points, 120-point k-mesh for the optics, 180 bands, k·p interpolation between the k-points): 50 s on 16 vCPUs (AMD EPYC)."]}}